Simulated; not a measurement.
{"formula": "Ba3Ga2ZrO8", "space_group": "P-3m1", "property": "electric field gradients and quadrupole couplings", "method": {"name": "r²SCAN", "program": "dft", "known_error": "In our tests on 74 crystals, 83 quadrupole couplings of various elements lay typically 10% from the measured ones, and within 25% four times in five, though small ones can be far off."}, "notes": ["The gradients are for atoms at rest. Vzz is the tensor's principal value of largest size. A coupling is the size of eQVzz/h, for the isotope's tabulated quadrupole moment Q (Stone, IAEA, INDC(NDS)-0833, 2021). A site's number counts its element's sites in the structure's order.", "The remaining notes are on the crystal's structure and ground state.", "The gap in r²SCAN is typically 20 to 30% too narrow, by our tests."], "structure": {"cell": {"a": 5.83, "c": 7.465}, "sites": [["Ba", "1a", 0, 0, 0], ["Ba", "2d", "1/3", "2/3", 0.3352], ["Ga", "2d", "1/3", "2/3", 0.7774], ["Zr", "1b", 0, 0, 0.5], ["O", "2d", "1/3", "2/3", 0.0143], ["O", "6i", 0.1661, 0.8339, 0.6682]], "relaxed_in": "r²SCAN", "starting_structure": "a calculated one from the Alexandria database"}, "values": {"sites": {"Ba1": {"Vzz_1e21_V_per_m2": -8.49, "asymmetry": 0.0, "isotope": "137Ba", "quadrupole_coupling_size_MHz": 48.4, "highest_NQR_line_MHz": 24.2}, "Ba2": {"Vzz_1e21_V_per_m2": -7.65, "asymmetry": 0.0, "isotope": "137Ba", "quadrupole_coupling_size_MHz": 43.6, "highest_NQR_line_MHz": 21.8}, "Ga": {"Vzz_1e21_V_per_m2": -9.62, "asymmetry": 0.0, "Vzz_axis": "along c (towards a neighbouring O)", "isotope": "69Ga", "quadrupole_coupling_size_MHz": 39.8, "highest_NQR_line_MHz": 19.9}, "Zr": {"Vzz_1e21_V_per_m2": -2.67, "asymmetry": 0.0, "isotope": "91Zr", "quadrupole_coupling_size_MHz": 11.4, "highest_NQR_line_MHz": 3.41}, "O1": {"Vzz_1e21_V_per_m2": 5.57, "asymmetry": 0.0, "isotope": "17O", "quadrupole_coupling_size_MHz": 3.45, "highest_NQR_line_MHz": 1.03}, "O2": {"Vzz_1e21_V_per_m2": 4.52, "asymmetry": 0.01, "isotope": "17O", "quadrupole_coupling_size_MHz": 2.8, "highest_NQR_line_MHz": 0.839}}}, "ground_state": {"method": "r²SCAN", "program": "dft", "energy_above_hull_meV_per_atom": 44, "magnetic_order": "none"}, "notes_on_the_results": {"notes": ["By Löwdin's projections, Ga's p orbital along the axis of Vzz holds 0.48 electrons, and the two across it 0.45 each on average. These counts move charge from anions to cations, so they compare only between sites with like neighbours, and to about 0.03 electron. In our tests an imbalance of under 0.2 electron followed the gradient poorly."]}, "run_times": {"this_property": ["r²SCAN single point with electric field gradients (14 atoms, 240 k-points): 13 s on 4 vCPUs (AMD EPYC).", "r²SCAN single point (14 atoms, 240 k-points): 17 s on 4 vCPUs (AMD EPYC).", "Together these used 2.0 vCPU-minutes."]}}